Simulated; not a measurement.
{"formula": "CrRuPt2", "space_group": "P4/mmm", "property": "electric field gradients and quadrupole couplings", "method": {"name": "r²SCAN", "program": "dft", "known_error": "These runs use the DFT code's usual PAW data, as the ground state did."}, "notes": ["The gradients are for atoms at rest. Vzz is the tensor's principal value of largest size. A coupling is the size of eQVzz/h, for the isotope's tabulated quadrupole moment Q (Stone, IAEA, INDC(NDS)-0833, 2021).", "Spin–orbit coupling is left out, which can move the gradients at and beside Pt. In our tests it moved some heavy elements' by next to nothing, and Bi's in Bi₂Se₃ by over half.", "We haven't compared a gradient at Pt with measurement, so the known error doesn't cover it.", "The gradients are those of the magnetic state, whose order, uneven filling of the orbitals or slight distortion can give a site a gradient or an asymmetry that the structure's symmetry forbids. Where it makes a site's atoms differ, the largest is given. An NQR line leaves out the hyperfine field of that order, which would split it.", "The remaining notes are on the crystal's structure and ground state.", "r²SCAN puts the magnetic metals Cr, Fe and Co too low in energy beside many of their compounds, so one that has been made can seem unstable, most of all where that element is among its competing phases.", "The magnetic orders were compared without spin–orbit coupling, which is strong on Ru, and can change which is lowest.", "r²SCAN can give a metal moments that are too large, or that the real one lacks, and can choose the wrong order."], "caution": "Some of these results are doubtful; see the notes after them.", "structure": {"cell": {"a": 3.838, "c": 3.878}, "sites": [["Cr", "1a", 0, 0, 0], ["Ru", "1c", 0.5, 0.5, 0], ["Pt", "2e", 0, 0.5, 0.5]], "relaxed_in": "r²SCAN", "starting_structure": "a calculated one from the Alexandria database"}, "values": {"sites": {"Cr": {"Vzz_1e21_V_per_m2": 1.08, "asymmetry": 0.0, "isotope": "53Cr", "quadrupole_coupling_size_MHz": 3.92, "highest_NQR_line_MHz": 1.96}, "Ru": {"Vzz_1e21_V_per_m2": -1.46, "asymmetry": 0.0, "isotope": "101Ru", "quadrupole_coupling_size_MHz": 16.3, "highest_NQR_line_MHz": 4.88}, "Pt": {"Vzz_1e21_V_per_m2": -3.59, "asymmetry": 0.96, "Vzz_axis": "at right angles to c"}}}, "ground_state": {"method": "r²SCAN", "program": "dft", "energy_above_hull_meV_per_atom": 126, "magnetic_order": "ferrimagnetic"}, "notes_on_the_results": {"notes": ["By Löwdin's projections in the DFT code, Pt's d orbitals hold 8.85 electrons, and dxy + dx²−y² − (dxz + dyz)/2 − dz² is +0.04, with z along the axis of Vzz. These counts move charge from anions to cations, so they compare only between sites with like neighbours, and to about 0.03 electron. A positive imbalance makes Vzz more positive, but uneven p orbitals, which aren't counted, often outweigh it.", "The gradient at Pt is what is left of large parts that cancel.", "At Cr and Ru, a coarser mesh of k-points may change the gradient by up to a quarter, or by 0.04 × 10²¹ V/m² where it is small.", "Where the asymmetry is near 1, Vzz's sign and axis say little."]}, "run_times": {"this_property": ["r²SCAN single point with electric field gradients (4 atoms, 17,640 k-points, spin-polarised): 75 s on 16 vCPUs (Intel Xeon).", "r²SCAN single point with electric field gradients on a coarser k-mesh as a check (4 atoms, 6,750 k-points, spin-polarised): 2.9 min on 4 vCPUs (Intel Xeon).", "r²SCAN single point (4 atoms, 3,456 k-points, spin-polarised): 85 s on 4 vCPUs (AMD EPYC).", "Together these used 37 vCPU-minutes."]}}